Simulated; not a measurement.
{"formula": "NaGdGeO4", "space_group": "Pnma", "property": "band gap", "method": {"name": "HSE06, without phonons or spin–orbit coupling", "program": "dft"}, "notes": ["HSE06 with spin–orbit coupling isn't set up here for magnets.", "Coordinates of k are in the reciprocal axes of the conventional cell.", "The remaining notes are on the crystal's structure and ground state.", "r²SCAN can choose the wrong magnetic order, or give one to a crystal that really has none."], "caution": "The crystal's structure or ground state is in some doubt; see the notes after the results.", "values": {"band_gap_eV": 5.42, "gap_type": "indirect", "valence_top_at": "zone-boundary point k = (0, 0, 0.5)", "conduction_bottom_at": "Γ", "least_direct_gap_eV": 5.54, "least_direct_gap_at": "Γ", "band_gap_with_spin_orbit_eV": null}, "structure": {"cell": {"a": 11.53, "b": 6.533, "c": 5.291}, "sites": [["Na", "4a", 0, 0, 0], ["Gd", "4c", 0.2218, 0.25, 0.4998], ["Ge", "4c", 0.4047, 0.25, 0.0596], ["O", "4c", 0.0452, 0.25, 0.3179], ["O", "4c", 0.3922, 0.25, 0.7337], ["O", "8d", 0.1707, 0.5442, 0.7099]], "relaxed_in": "r²SCAN", "starting_structure": "a calculated one from the Materials Project"}, "ground_state": {"method": "r²SCAN", "program": "dft", "energy_above_hull_meV_per_atom": 0, "band_gap_eV": 4.28, "magnetic_order": "antiferromagnetic", "kind_of_order_is_decided_in_this_method": false}, "notes_on_the_results": {"notes": ["The remaining notes are on the crystal's structure and ground state.", "The magnetic order is undecided, since the lowest states are too close to rank with confidence.", "The gap depends on the order: in r²SCAN and on the same k-points, another state, with a net moment of 3.5 μB per formula unit, has a gap that is 0.08 eV narrower."], "on_the_method": {"known_error": "In our tests on crystals other than halides to which it gave 4 to 6 eV, HSE06 missed 14 measured band gaps by 0.4 eV on average, nearly always too narrow, and 28 edges of absorption by as much, either way."}}, "run_times": {"this_property": ["HSE06 single point with band energies (28 atoms, 18 k-points, bands at 7 k-points, spin-polarised): 2.6 min on 16 vCPUs (AMD EPYC)."]}}